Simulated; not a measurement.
{"step": "H in the O vacancy → the vacancy + H on a nearby anion, in a cell of charge +1", "site": "a vacancy of O", "place": "0.7 Å into the amorphous HfSiO₄ from interface 2, the lower (001) face of Si under HfSiO₄", "stack": "HfSiO₄ on Si(001)", "model": "The clean cell has 234 atoms and is 10.9 × 10.9 Å in the plane. It repeats 17 Å of Si and 16 Å of amorphous HfSiO₄, with no vacuum. The cell is a periodic stack of 17 Å of Si(001), at its own r²SCAN lattice in the plane, and 16 Å of amorphous HfSiO₄, of about 5.5 g/cm³. The channel's two faces have 24 Si–O and 4 Si–H bonds, and 2 Si–Si between their own atoms. The film has just enough oxygen to close every shell. The learned potentials NEP89 and PET-MAD melted the film and cooled it over about 160 ps, with restraints that kept the faces' chosen bonds, the layers and a small dipole, and kept it from crystallising. It was chosen from several such quenches for a clean gap and a weak field in the channel, in r²SCAN. r²SCAN made and undid 24 defects in it, to let it settle, and relaxed its atoms and its period. A real interface has many local structures, and this is only one model.", "method": "Plane-wave PAW DFT in our DFT code, with waves that fade out about a cutoff of 510 eV and end at 561, the one k-point (¼, ¼, ¼) and 0.01 eV of Gaussian smearing. A model of springs sketched routes for this step, with its possible partners and the sides from which they meet. A learned potential followed those, and proposed 4 routes. The meta-GGA r²SCAN took a single point at each one's top, and relaxed the ends of the lowest 3, with all atoms free in a fixed lattice. It ran a climbing-image nudged elastic band of five inner images on 3 of them, and the one with about the lowest top is given, with a preference for the named bonds and for low ends. The screened hybrid HSE06 then relaxed that route's ends and band again. The values in the double range-separated hybrid HISS are single points on HSE06's structures. A charge's periodic images are removed by this study's own solution of Komsa and Pasquarello's model for layered dielectrics. A band edge is the bulk's in the same functional, lined up by the potential in its layer. Every functional's start, top and end were solved with a search for lower electronic states. This is one step at one site of one model, and another mechanism can be lower. The energies have no vibrations, tunnelling or temperature.", "known_errors": "Against 10 measured activation energies of H₂'s reaction with dangling bonds and of the H's loss, with zero-point terms, HSE06 was 0.35 eV off on average (16% of their size). That missed our marks, but beat predicting no change between like cases. The others' mean misses were: HISS 0.36 eV (17%), r²SCAN 0.39 eV (18%). At the Si and Ge of a channel, its barriers counted from H₂ in the gas were on average 0.33 eV too low (21%), and its energies to free an H atom 0.48 eV too high (18%). Some of the measured barriers count from H₂ dissolved in the oxide, which could move that first error by 0.1 eV (6%) either way. Those are all in Si, SiGe, SiC or SiO₂, and no other material's, passivant's or step's energy was checked. In 162 cases drawn at random, a wider search from another seed found a top over 0.1 eV lower in r²SCAN for 11, by up to 1.05 eV (65% of its barrier). In 124 cases, VASP's r²SCAN barrier on the same structures differed by 0.01 eV on average (0.9%).", "notes": ["The two paths differ in whether O151–Hf222 changes, so some of the functionals' spread may come from that."], "conventions": "The reaction energy is the end's less the start's. Each is this route's own local minimum, with the reactants or the products side by side, and their lowest form can lie well under it. Atoms keep their numbers in the clean stack, but for added ones and the site's own H, which follow those, and z runs across the layers. Each near atom is given in one periodic image, so a bond may cross the cell's edge. An IAO charge is an atom's charge in our DFT code's intrinsic atomic orbitals. This thin cell's gap is wider than the bulk's, so it can hold a carrier on atoms that it would leave in a thick layer.", "bonds_in_HSE06": {"broken": ["Si4–H235", "Hf230–H235"], "formed": ["Si4–Hf230", "O116–Hf179", "O121–H235", "O151–Hf222"]}, "barrier_eV": {"HSE06": 2.02, "HISS": 2.28, "r²SCAN": 1.95}, "reverse_barrier_eV": {"HSE06": 1.03, "HISS": 1.15, "r²SCAN": 0.94}, "reaction_energy_eV": {"HSE06": 0.99, "HISS": 1.13, "r²SCAN": 1.01}, "agreement_of_the_functionals": {"spread_of_the_barrier": "0.33 eV, or 16% of HSE06's barrier", "all_give_the_reaction_energy_one_sign": true}, "paths": {"HSE06": {"distance_along_it_angstrom": [0.0, 0.88, 2.01, 2.9, 3.93, 5.01, 6.12], "uncorrected_energy_eV": [0.0, 0.03, 0.43, 1.99, 1.28, 1.08, 0.94], "lengths_angstrom": {"Si4–Hf230": [3.72, 3.68, 3.57, 3.34, 3.14, 3.08, 3.1], "Si4–H235": [1.52, 1.53, 1.57, 1.86, 2.72, 3.64, 4.25], "O116–Hf179": [3.38, 3.24, 2.8, 2.7, 2.48, 2.4, 2.42], "O121–H235": [2.9, 2.79, 2.24, 1.28, 0.97, 0.96, 0.98], "O151–Hf222": [2.89, 2.68, 2.61, 2.6, 2.58, 2.53, 2.49], "Hf179–H235": [3.03, 2.85, 2.28, 2.15, 2.54, 2.79, 2.85], "Hf230–H235": [2.26, 2.26, 2.52, 3.09, 3.5, 4.03, 4.8]}}, "r²SCAN": {"distance_along_it_angstrom": [0.0, 1.03, 1.82, 2.83, 3.81, 4.95, 5.95], "uncorrected_energy_eV": [0.0, 0.06, 0.31, 1.94, 1.3, 1.1, 0.98], "lengths_angstrom": {"Si4–Hf230": [3.68, 3.62, 3.55, 3.3, 3.12, 3.06, 3.08], "Si4–H235": [1.53, 1.54, 1.56, 1.87, 2.72, 3.71, 4.24], "O116–Hf179": [3.34, 3.09, 2.76, 2.62, 2.45, 2.38, 2.41], "O121–H235": [2.87, 2.7, 2.33, 1.28, 0.97, 0.97, 0.98], "Hf179–H235": [2.96, 2.7, 2.32, 2.16, 2.55, 2.8, 2.85], "Hf230–H235": [2.23, 2.24, 2.43, 3.08, 3.49, 4.07, 4.78]}}}, "hydrogen's_vibrations_in_r²SCAN": {"moving_atoms_with_all_others_held": ["H235"], "harmonic_modes_per_cm": {"start": [651, 827, 1982], "top": ["1286i", 1080, 1316], "end": [581, 1078, 3405]}, "zero_point_energy_to_add_eV": {"barrier": {"H": -0.066, "D": -0.047}, "reverse_barrier": {"H": -0.165, "D": -0.117}, "reaction_energy": {"H": 0.099, "D": 0.07}}}, "rates": {"about": "Estimates as (kT/h) exp(−barrier/kT), with any zero-point term above, and with no entropy or tunnelling. They are for atoms that already lie as at that end, so the supply of a reactant isn't in them. A barrier under 0.15 eV has none, nor has a path with no top between its ends, or an end that is held or that lies over a dip. The isotope ratio is from the harmonic partition functions of the modes above. An error of 0.1 eV is a factor of 18 at 125 °C, and of 6 at 400 °C.", "forward at 125 °C": {"log10_per_second": {"HSE06": -11.8, "HISS": -15.1, "r²SCAN": -10.9}, "spread_in_decades": 4.2, "rate_over_that_with_D_for_every_moving_H": 2.0}, "forward at 400 °C": {"log10_per_second": {"HSE06": -1.5, "HISS": -3.4, "r²SCAN": -1.0}, "spread_in_decades": 2.4, "rate_over_that_with_D_for_every_moving_H": 1.7}, "reverse at 125 °C": {"log10_per_second": {"HSE06": 2.0, "HISS": 0.5, "r²SCAN": 3.1}, "spread_in_decades": 2.6, "rate_over_that_with_D_for_every_moving_H": 4.5}, "reverse at 400 °C": {"log10_per_second": {"HSE06": 6.7, "HISS": 5.8, "r²SCAN": 7.3}, "spread_in_decades": 1.5, "rate_over_that_with_D_for_every_moving_H": 2.6}}, "electrons_in_HSE06": {"gap of Si, eV": 1.13, "start": {"iao_charges": {"H235": -0.2, "Si4": 0.7, "Hf230": 1.58, "Hf179": 1.68, "O121": -0.79}, "localised orbitals over the valence edge of Si": [{"eV": 2.1, "spin": "both", "filling": 0.0, "largest_shares": {"Hf179": 0.16, "Hf230": 0.15, "H235": 0.06, "O137": 0.04}}]}, "top": {"iao_charges": {"H235": 0.19, "Si4": 0.32, "Hf230": 1.56, "Hf179": 1.61, "O121": -0.77}}, "end": {"iao_charges": {"H235": 0.4, "Si4": 0.21, "Hf230": 1.53, "Hf179": 1.6, "O121": -0.78}}}, "ends_in_HSE06": {"start": [{"atom": "H235", "bonds_angstrom": {"Si4": 1.521, "Hf230": 2.264}, "bond_angles_degrees": [157.6]}, {"atom": "Si4", "bonds_angstrom": {"H235": 1.521, "O116": 1.652, "Si11": 2.302, "Si12": 2.307}, "bond_angles_degrees": [103.5, 104.6, 106.5, 110.6, 111.9, 118.6]}, {"atom": "Hf230", "bonds_angstrom": {"O119": 1.903, "O210": 1.993, "O229": 2.008, "O160": 2.078, "O137": 2.203, "H235": 2.264}}, {"atom": "Hf179", "bonds_angstrom": {"O121": 1.927, "O176": 2.045, "O137": 2.061, "O216": 2.103, "O160": 2.163}}, {"atom": "O121", "bonds_angstrom": {"Si3": 1.666, "Hf179": 1.927}, "bond_angles_degrees": [155.2]}], "end": [{"atom": "H235", "bonds_angstrom": {"O121": 0.976}}, {"atom": "Si4", "bonds_angstrom": {"O116": 1.755, "Si11": 2.337, "Si12": 2.411, "Hf230": 3.099}, "bond_angles_degrees": [100.1, 100.6, 104.6, 107.8, 111.6, 131.8]}, {"atom": "Hf230", "bonds_angstrom": {"O119": 1.912, "O210": 2.007, "O229": 2.043, "O160": 2.136, "O137": 2.225, "Si4": 3.099}}, {"atom": "Hf179", "bonds_angstrom": {"O176": 2.051, "O137": 2.077, "O160": 2.081, "O216": 2.301, "O121": 2.356, "O116": 2.424}}, {"atom": "O121", "bonds_angstrom": {"H235": 0.976, "Si3": 1.721, "Hf179": 2.356}, "bond_angles_degrees": [110.2, 110.9, 126.6]}]}, "near_atoms_in_HSE06_angstrom": {"start": {"H235": [0.98, 1.27, 0.18], "O121": [-0.32, -1.21, -0.58], "Si4": [1.83, 0.6, 1.26], "Hf179": [0.6, -0.62, -2.16], "Si3": [-0.52, -2.11, 0.82], "Si11": [0.3, -0.63, 2.45], "O116": [2.76, -0.48, 0.43], "O137": [-0.68, 0.96, -2.53], "Hf230": [0.52, 2.57, -1.61], "O160": [1.91, 1.1, -2.07], "O119": [-0.64, 3.13, -0.2], "O117": [0.39, -3.41, 0.4], "O216": [-0.48, -1.99, -3.34], "O176": [2.05, -1.9, -2.81], "H126": [-3.83, 0.9, -0.33], "Si211": [-2.03, 1.36, -3.43], "Si12": [3.1, 2.17, 2.37], "Si1": [-1.37, 3.78, 1.09], "O173": [-2.69, -2.99, -2.04], "O159": [-3.11, 0.15, -3.32], "Si182": [-1.81, -2.99, -3.41], "O210": [1.95, 3.95, -1.73], "Hf218": [1.06, -3.56, -3.62], "Hf145": [3.76, 2.15, -2.44], "O123": [4.27, 2.76, -0.6], "Si199": [-3.87, -4.12, -1.89], "O151": [3.58, 1.54, -4.43], "Hf222": [1.94, 1.91, -6.78]}, "top, those over 0.1 Å from the start": {"H235": [0.0, 0.0, 0.0], "O121": [-0.56, -1.07, -0.43], "Si4": [1.52, 0.54, 0.93], "Hf179": [0.81, -0.53, -1.93], "Si3": [-0.71, -2.11, 0.91], "O116": [2.49, -0.65, 0.19], "O137": [-0.53, 0.95, -2.47], "Hf230": [0.62, 2.6, -1.54], "O160": [2.06, 1.19, -2.12], "O117": [0.24, -3.34, 0.38], "O216": [-0.39, -1.95, -3.11], "O176": [2.14, -1.82, -2.76], "H126": [-3.95, 0.87, -0.35], "Si211": [-1.88, 1.34, -3.38], "Si12": [2.87, 2.1, 2.16], "O173": [-2.64, -3.01, -1.95], "O159": [-3.0, 0.15, -3.3], "Si182": [-1.73, -2.94, -3.29], "O210": [2.01, 4.03, -1.68], "Hf218": [1.11, -3.48, -3.57], "Hf145": [3.85, 2.22, -2.56], "O123": [4.3, 2.78, -0.7], "O151": [3.64, 1.54, -4.6], "Hf222": [2.11, 1.92, -6.66]}, "end, those over 0.1 Å from the start": {"H235": [-1.62, -1.63, -1.08], "O121": [-0.92, -1.26, -0.51], "Si4": [1.45, 0.63, 0.8], "Hf179": [0.88, -0.49, -1.82], "Si3": [-0.81, -2.14, 0.96], "Si11": [0.17, -0.56, 2.35], "O116": [2.38, -0.68, 0.08], "O137": [-0.52, 0.93, -2.38], "Hf230": [0.66, 2.59, -1.47], "O160": [2.08, 1.17, -2.2], "O117": [0.2, -3.32, 0.42], "O216": [-0.36, -1.94, -3.11], "O176": [2.17, -1.81, -2.73], "H126": [-3.98, 0.87, -0.36], "Si211": [-1.85, 1.33, -3.33], "Si12": [2.84, 2.08, 2.13], "Si1": [-1.47, 3.78, 1.07], "O173": [-2.6, -2.95, -1.98], "O159": [-2.97, 0.14, -3.26], "Si182": [-1.68, -2.93, -3.34], "O210": [2.03, 4.04, -1.65], "Hf218": [1.14, -3.46, -3.55], "Hf145": [3.86, 2.22, -2.6], "O123": [4.28, 2.74, -0.72], "O151": [3.66, 1.53, -4.66], "Hf222": [2.17, 1.91, -6.62]}}, "other_routes_in_r²SCAN": ["Its top lies 0.03 eV over the given one's.", "Its top lies 0.09 eV over the given one's."], "run_times": ["r²SCAN relaxation in our DFT code (234 atoms): 97 s on 16 vCPUs (AMD EPYC).", "r²SCAN single point with a search for lower states in our DFT code (234 atoms): 191 s on 16 vCPUs (AMD EPYC).", "sketches of the reaction's routes from a model of springs, 2 runs: 4 to 5 s each on 2 vCPUs (AMD EPYC).", "searches for saddles and their ends with a learned potential, and not DFT, 2 runs (234 atoms): 29 to 35 s each on one shared H100.", "r²SCAN single point in our DFT code, 14 runs (234 atoms): 45 to 177 s each on 16 vCPUs (AMD EPYC, AMD EPYC 9755, Intel Xeon, Intel Xeon 6975P-C).", "r²SCAN relaxation of a reaction's end in our DFT code, 15 runs (234 atoms): 96 to 279 s each on 16 vCPUs (AMD EPYC, AMD EPYC 9755, Intel Xeon, Intel Xeon 6975P-C).", "r²SCAN elastic band in our DFT code, 7 runs (234 atoms): 38 to 53 s each on one H100.", "r²SCAN single point with a search for lower states in our DFT code, 3 runs (234 atoms): 15 to 22 s each on one H100.", "HSE06 relaxation in our DFT code (234 atoms): 419 s on 16 vCPUs (AMD EPYC).", "HSE06 single point with a search for lower states in our DFT code (234 atoms): 46 s on one H200.", "HSE06 relaxation of a reaction's end in our DFT code, 2 runs (234 atoms): 18 to 19 s each on one H100.", "HSE06 elastic band in our DFT code (234 atoms): 106 s on one H100.", "HSE06 single point with a search for lower states in our DFT code, 3 runs (234 atoms): 47 to 48 s each on one H100.", "HISS single point with a search for lower states in our DFT code, 4 runs (234 atoms): 66 to 94 s each on one H100.", "r²SCAN displacements of hydrogen in our DFT code, 3 runs (234 atoms): 290 to 341 s each on 16 vCPUs (AMD EPYC 9755, Intel Xeon 6975P-C).", "search of the reaction's routes with the learned potential PET-MAD (234 atoms): 479 s on 16 vCPUs (Intel Xeon).", "r²SCAN relaxation of a reaction's end in our DFT code, 8 runs (234 atoms): 12 to 16 s each on one H100."]}